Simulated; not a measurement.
{"formula": "Zr2Ni2Si3", "space_group": "Cmcm", "property": "plasma frequency and Fermi velocity", "method": {"name": "r²SCAN", "program": "The DFT code and BoltzTraP2 26.3.1", "known_error": "In our tests on 28 metals, its plasma frequencies missed the measured ones by 13% in the median and were mostly too high, most of all in the magnets Fe and FeSn, at 1.7 and 2.6 times the measured."}, "notes": ["BoltzTraP2 interpolated the bands from 1265 irreducible k-points. The sums over the Fermi surface are at 300 K, without spin–orbit coupling. The plasma frequency is Drude's, unscreened. All electrons are taken to have one mean free path λ, which isn't calculated. Correlations that make electrons heavier are left out."], "values": {"plasma_frequency_eV": 2.1, "rms_fermi_velocity_1e5_m_per_s": 2.58, "resistivity_times_mean_free_path_1e-16_ohm_m2": 33.7, "lowest_plasma_frequency_eV": 1.5, "highest_plasma_frequency_eV": 2.35, "resistivity_times_mean_free_path_along_best_axis_1e-16_ohm_m2": 26.9, "resistivity_times_mean_free_path_along_worst_axis_1e-16_ohm_m2": 66.8}, "structure": {"cell": {"a": 3.863, "b": 16.564, "c": 6.412}, "sites": [["Zr", "4c", 0, 0.0517, 0.25], ["Zr", "4c", 0, 0.8447, 0.25], ["Ni", "8f", 0, 0.3063, 0.554], ["Si", "4c", 0, 0.2218, 0.25], ["Si", "8f", 0, 0.4347, 0.0627]], "relaxed_in": "r²SCAN", "starting_structure": "a calculated one from the Alexandria database"}, "ground_state": {"method": "r²SCAN", "program": "dft", "energy_above_hull_meV_per_atom": 48, "magnetic_order": "none"}, "notes_on_the_results": {"notes": ["The plasma frequency is 2.35 eV along c, 2.33 along a and 1.50 along b, with a root mean square of 2.10. On their own k-mesh, these sums have 0.37 states per eV and atom at the Fermi level.", "The resistivity times λ is 26.9 × 10⁻¹⁶ Ω m² along a, 27.1 along c and 66.8 along b, with a harmonic mean of 33.7."]}, "run_times": {"this_property": ["r²SCAN single point with band energies, 8 runs (14 atoms, 240 k-points): from 12 s (bands at 80 k-points) to 27 s (bands at 632 k-points) on 16 vCPUs (AMD EPYC), summing to 2.7 min.", "BoltzTraP2, band interpolation and Boltzmann transport, 4 runs (14 atoms, 5 bands): from 3 s (80 irreducible k-points) to 10 s (1,265 irreducible k-points) on 4 vCPUs (AMD EPYC), summing to 20 s.", "Together these used 44 vCPU-minutes."]}}